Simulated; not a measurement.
{"formula": "MoOF3", "space_group": "Cm", "property": "infrared spectrum", "method": {"name": "r²SCAN+U+rVV10 (U = 2.7 eV on Mo), from the harmonic vibrations at Γ and the Born charges, with those charges from Berry phases, and with the electronic permittivity in HSE06", "program": "dft", "known_error": "In our tests of r²SCAN on 200 measured infrared and Raman lines of 41 crystals, half of the frequencies were within 1.6% and nine in ten within 7%, soft ones worst, but no intensity was compared with a measurement; none of those tests was on a magnet."}, "notes": ["In our tests HSE06's electronic permittivity was 5% below the measured one in MnO, and 7 to 25% below PBEsol+U's in four oxides.", "By symmetry, the optical modes are 16A′ + 11A″, seen in both Raman and infrared spectra.", "Only a few kinds of bond are examined in naming a mode's motion, so it may also stretch others.", "The magnetic order has less symmetry than the atoms, and the modes are averaged over its domains, so any splitting that it causes is left out.", "The lines are at their harmonic, transverse frequencies. Stability away from Γ wasn't calculated. Intensities are areas, averaged over directions and for a mole of the formula as it's written. A relative one has the largest as 100. Brackets give the direction of the field that is absorbed. Only the main shares of the kinetic energy are given.", "The remaining notes are on the crystal's structure and ground state.", "r²SCAN+U+rVV10 can choose the wrong magnetic order, or give one to a crystal that really has none.", "With a U, an order of the d orbitals can distort a crystal far more than it really does."], "caution": "Some of these results are doubtful; see the notes after them.", "values": {"infrared_active_lines": 27, "strongest_line_cm-1": 499, "its_intensity_km_per_mol": 564, "total_intensity_km_per_mol": 3288, "highest_polar_longitudinal_frequency_cm-1": 960, "lines": [{"frequency_cm-1": 79, "symmetry": "A′ (⊥ b)", "relative_intensity": 16, "raman_active": true, "kinetic_energy": "F 72%, O 16%"}, {"frequency_cm-1": 91, "symmetry": "A′ (⊥ b)", "relative_intensity": 10, "raman_active": true, "kinetic_energy": "F 79%"}, {"frequency_cm-1": 93, "symmetry": "A″ (∥ b)", "relative_intensity": 0, "raman_active": true, "kinetic_energy": "F 93%"}, {"frequency_cm-1": 124, "symmetry": "A″ (∥ b)", "relative_intensity": 0, "raman_active": true, "kinetic_energy": "F 80%, O 15%"}, {"frequency_cm-1": 138, "symmetry": "A″ (∥ b)", "relative_intensity": 0, "raman_active": true, "kinetic_energy": "Mo 69%, F 31%"}, {"frequency_cm-1": 181, "symmetry": "A′ (⊥ b)", "relative_intensity": 6, "raman_active": true, "kinetic_energy": "F 90%"}, {"frequency_cm-1": 201, "symmetry": "A′ (⊥ b)", "relative_intensity": 6, "raman_active": true, "kinetic_energy": "F 86%"}, {"frequency_cm-1": 211, "symmetry": "A″ (∥ b)", "relative_intensity": 0, "raman_active": true, "kinetic_energy": "F 99%"}, {"frequency_cm-1": 222, "symmetry": "A′ (⊥ b)", "relative_intensity": 3, "raman_active": true, "kinetic_energy": "F 84%"}, {"frequency_cm-1": 236, "symmetry": "A′ (⊥ b)", "relative_intensity": 9, "raman_active": true, "kinetic_energy": "F 82%, Mo 18%"}, {"frequency_cm-1": 241, "symmetry": "A″ (∥ b)", "relative_intensity": 0, "raman_active": true, "kinetic_energy": "F 98%"}, {"frequency_cm-1": 259, "symmetry": "A″ (∥ b)", "relative_intensity": 0, "raman_active": true, "kinetic_energy": "F 76%, O 23%"}, {"frequency_cm-1": 287, "symmetry": "A′ (⊥ b)", "relative_intensity": 19, "raman_active": true, "kinetic_energy": "O 48%, Mo 29%, F 23%"}, {"frequency_cm-1": 304, "symmetry": "A″ (∥ b)", "relative_intensity": 5, "raman_active": true, "kinetic_energy": "F 87%"}, {"frequency_cm-1": 309, "symmetry": "A′ (⊥ b)", "relative_intensity": 0, "raman_active": true, "kinetic_energy": "Mo 71%, F 15%"}, {"frequency_cm-1": 325, "symmetry": "A″ (∥ b)", "relative_intensity": 0, "raman_active": true, "kinetic_energy": "O 63%, F 37%"}, {"frequency_cm-1": 337, "symmetry": "A′ (⊥ b)", "relative_intensity": 4, "raman_active": true, "kinetic_energy": "Mo 69%, F 18%"}, {"frequency_cm-1": 380, "symmetry": "A″ (∥ b)", "relative_intensity": 6, "raman_active": true, "kinetic_energy": "O 74%, F 17%"}, {"frequency_cm-1": 402, "symmetry": "A′ (⊥ b)", "relative_intensity": 15, "raman_active": true, "kinetic_energy": "O 84%"}, {"frequency_cm-1": 473, "symmetry": "A′ (⊥ b)", "relative_intensity": 91, "raman_active": true, "kinetic_energy": "F 90%", "motion": "stretches Mo–F"}, {"frequency_cm-1": 499, "symmetry": "A′ (⊥ b)", "relative_intensity": 100, "raman_active": true, "kinetic_energy": "F 90%", "motion": "stretches Mo–F"}, {"frequency_cm-1": 616, "symmetry": "A′ (⊥ b)", "relative_intensity": 18, "raman_active": true, "kinetic_energy": "F 97%", "motion": "stretches Mo–F"}, {"frequency_cm-1": 622, "symmetry": "A″ (∥ b)", "relative_intensity": 81, "raman_active": true, "kinetic_energy": "F 73%, Mo 27%", "motion": "stretches Mo–F"}, {"frequency_cm-1": 654, "symmetry": "A′ (⊥ b)", "relative_intensity": 11, "raman_active": true, "kinetic_energy": "F 95%", "motion": "stretches Mo–F"}, {"frequency_cm-1": 676, "symmetry": "A″ (∥ b)", "relative_intensity": 28, "raman_active": true, "kinetic_energy": "F 74%, Mo 26%", "motion": "stretches Mo–F"}, {"frequency_cm-1": 852, "symmetry": "A′ (⊥ b)", "relative_intensity": 83, "raman_active": true, "kinetic_energy": "O 85%", "motion": "stretches Mo–O"}, {"frequency_cm-1": 891, "symmetry": "A′ (⊥ b)", "relative_intensity": 72, "raman_active": true, "kinetic_energy": "O 89%", "motion": "stretches Mo–O"}]}, "structure": {"cell": {"a": 5.554, "b": 8.031, "c": 5.56, "beta": 90.1}, "sites": [["Mo", "2a", 0, 0, 0], ["Mo", "2a", 0.4527, 0, 0.501], ["O", "2a", 0.1994, 0, 0.2407], ["O", "2a", 0.2005, 0, 0.7599], ["F", "2a", 0.7046, 0, 0.2515], ["F", "2a", 0.7093, 0, 0.7652], ["F", "4b", 0.4223, 0.2769, 0.0099], ["F", "4b", 0.4543, 0.2342, 0.5099]], "relaxed_in": "r²SCAN+U+rVV10 (U = 2.7 eV on Mo)", "starting_structure": "a calculated one from the Alexandria database"}, "ground_state": {"method": "r²SCAN+U+rVV10", "program": "dft", "energy_above_hull_meV_per_atom": 2, "magnetic_order": "antiferromagnetic"}, "notes_on_the_results": {"notes": ["Those differ slightly, which adds to the error of any difference between the runs, and can by itself fail a check.", "The second strongest line, at 473 cm⁻¹, is 91% as strong as the strongest, so a small error could make them change places.", "The Born charges, as means over directions and each element's atoms, are 5.30 for Mo, −1.54 for O and −1.25 for F. A line's dipole needn't follow from the mean Born charges, since their principal values run from 3.39 to 6.74 for Mo, from −5.06 to −0.44 for O and from −4.39 to −0.32 for F.", "The remaining notes are on the crystal's structure and ground state.", "The crystal's relaxation began in space group Cmcm with 10 atoms in the primitive cell, and didn't keep that symmetry.", "The gap in r²SCAN+U+rVV10 may be too narrow, but a U on Mo or W can also open a gap in a crystal that is really a metal."]}, "run_times": {"this_property": ["r²SCAN+U+rVV10 finite-difference Γ-point phonons with their ground state (20 atoms, 112 k-points, spin-polarised): 24 min on 16 vCPUs (AMD EPYC).", "r²SCAN+U+rVV10 single point with Berry-phase polarisation, 61 runs (20 atoms, 200 k-points, spin-polarised): 25 to 78 s each on 16 vCPUs (AMD EPYC), summing to 62 min.", "HSE06 single point (20 atoms, 40 k-points, spin-polarised): 9.6 min on 16 vCPUs (AMD EPYC).", "HSE06 DFPT permittivity and Born charges with their ground state (20 atoms, 40 k-points, further k-points of its own for the field's response, spin-polarised): 10 min on 32 vCPUs (AMD EPYC).", "r²SCAN+U+rVV10 finite-difference Γ-point phonons with their ground state (20 atoms, 420 k-points, spin-polarised): 5.4 h on 16 vCPUs (AMD EPYC).", "Together these used 117 vCPU-hours."]}}